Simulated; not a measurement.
{"formula": "Tl3Cd2SbO6", "space_group": "C2/m", "property": "orbital make-up of the electronic states", "method": {"name": "r²SCAN, with Löwdin's projections of the states", "program": "our DFT code", "known_error": "In our tests on 61 crystals, our DFT code and VASP agreed within 0.05 eV on a centre and 1 point on a share nine times in ten, but another choice of orbitals often changes a share by 10 to 60% of itself, and typically moves a centre by 0.1 eV, or by 0.3 for an early metal's d and 0.7 for a metal's p."}, "notes": ["Our DFT code projects the states on free atoms' orbitals, made orthogonal by Löwdin's method, and our own script averages over energy, so counts and shares are approximate.", "A shell's centre is the mean energy of the middle 80% of its filled states, over all its element's atoms, and its marks are the means around their 10% and 90% points. Its count includes its share of the bonds, so a formally empty shell has one too.", "What a shell has below the lowest energy that is counted, as in the 2s bands of N, O and F, is left out, so its count can be short.", "In our tests against measurement (in arXiv:1505.05245 and arXiv:2007.11150), r²SCAN put the d states of Zn and Cd 1.6 to 3.2 eV too high.", "Energies are from the valence-band top, and states are counted down to −12 eV, or −17 for Tl 6s, Cd 4d and Sb 5s. A shell may have gaps between its marks, so its centre is a mean and needn't be a level. Weight in a distant band can pull a mark far out, and the centre too.", "The shares of the highest filled and the lowest empty state are means over any states that are degenerate with them. Those within 0.3 eV can differ, since a flatter band nearby can outweigh that state.", "The rest of the states lies in shells that aren't named, such as most elements' outer s, or in no orbital, as between the atoms. Most metals' empty p shells aren't projected on, so their neighbours' counts and shares take in part of that weight.", "These states are calculated without spin–orbit coupling, which would split Sb 5p and Tl 6p.", "The remaining notes are on the crystal's structure and ground state.", "The gap of an oxide of Zn, Cd, In or tetravalent Sn in r²SCAN is often half the real one.", "With spin–orbit coupling a gap in r²SCAN is usually too narrow, so it needn't be nearer the real one than the gap without."], "values": {"filled_shells": {"Tl 6s": {"electrons_per_atom": 1.6, "centre_eV": -3.9, "lower_mark_eV": -6.8, "upper_mark_eV": -0.5}, "Tl 6p": {"electrons_per_atom": 0.8, "centre_eV": -3.86, "lower_mark_eV": -7.1, "upper_mark_eV": -1.2}, "Cd 4d": {"electrons_per_atom": 9.9, "centre_eV": -6.99, "lower_mark_eV": -7.3, "upper_mark_eV": -5.7}, "Sb 5s": {"electrons_per_atom": 0.7, "centre_eV": -7.86, "lower_mark_eV": -8.3, "upper_mark_eV": -6.6}, "Sb 5p": {"electrons_per_atom": 1.1, "centre_eV": -4.35, "lower_mark_eV": -6.3, "upper_mark_eV": -3.2}, "O 2p": {"electrons_per_atom": 5.1, "centre_eV": -2.48, "lower_mark_eV": -5.7, "upper_mark_eV": -0.7}}, "shares_within_0.3_eV_of_the_valence_band_top_percent": {"O 2p": 67, "Tl 6s": 26, "Cd 4d": 3, "Tl 6p": 2, "the rest": 2}, "shares_within_0.3_eV_of_the_conduction_band_bottom_percent": {"Tl 6p": 68, "O 2p": 11, "Sb 5p": 2, "Tl 6s": 2, "Sb 5s": 1, "the rest": 16}, "shares_of_the_highest_filled_state_percent": {"O 2p": 65, "Tl 6s": 29, "Cd 4d": 3, "Tl 6p": 1, "the rest": 1}, "shares_of_the_lowest_empty_state_percent": {"Tl 6p": 79, "O 2p": 8, "Sb 5p": 4, "the rest": 9}}, "structure": {"cell": {"a": 5.819, "b": 10.154, "c": 6.602, "beta": 105.36}, "sites": [["Tl", "2a", 0, 0, 0], ["Tl", "4g", 0, 0.3296, 0], ["Cd", "4h", 0, 0.1666, 0.5], ["Sb", "2d", 0, 0.5, 0.5], ["O", "4i", 0.2771, 0, 0.6925], ["O", "8j", 0.2048, 0.3568, 0.6661]], "relaxed_in": "r²SCAN", "starting_structure": "a calculated one from the Alexandria database"}, "ground_state": {"method": "r²SCAN", "program": "our DFT code", "energy_above_hull_meV_per_atom": 40, "magnetic_order": "none"}, "run_times": {"this_property": ["Our DFT code, r²SCAN single point with density of states (12 atoms, 100 k-points, 1,089-point k-mesh for the density of states): 29 s on 16 vCPUs (Intel Xeon)."]}}